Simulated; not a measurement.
{"formula": "Fe2ScF9", "space_group": "P-3m1", "property": "Bader charges", "method": {"name": "r²SCAN+U (U = 2.5 eV on Fe), with Bader's analysis of the density", "program": "our DFT code", "known_error": "In our tests on over 100 crystals, our DFT code's and VASP's mean charges of an element differed by 0.01 e in the median, and by about 0.3 e at most, in perchlorates, where our DFT code's match a calculation with all the electrons."}, "notes": ["A Bader charge is not an oxidation state: in a salt it's usually smaller, and in an alloy it also counts how the atoms share the space.", "Our own script averages the atoms' charges, and gives any maximum of the density on a bond between two like atoms of a non-metal or metalloid to those atoms.", "The remaining notes are on the crystal's structure and ground state.", "In our tests on five chlorides and bromides, the gap in r²SCAN with a U was up to 1.5 eV too narrow. We have tested no fluoride, whose gap may be several eV too narrow.", "r²SCAN+U can choose the wrong magnetic order, or give one to a crystal that really has none."], "values": {"mean_charges_e": {"Fe": 2.2, "Sc": 2.29, "F": -0.74}, "mean_basin_volumes_Å3": {"Fe": 7.2, "Sc": 8.1, "F": 15.7}}, "structure": {"cell": {"a": 5.535, "c": 6.786}, "sites": [["Fe", "2d", "1/3", "2/3", 0.3394], ["Sc", "1a", 0, 0, 0], ["F", "3f", 0.5, 0, 0.5], ["F", "6i", 0.1702, 0.8298, 0.1729]], "relaxed_in": "r²SCAN+U (U = 2.5 eV on Fe)", "starting_structure": "a calculated one, made by putting other elements into a structure from the Materials Project or the Crystallography Open Database and relaxing it with the learned potential PET-OMat"}, "ground_state": {"method": "r²SCAN+U", "program": "our DFT code", "energy_above_hull_meV_per_atom": 12, "magnetic_order": "antiferromagnetic"}, "notes_on_the_results": {"notes": ["The basins leave out 9% of the cell, where the density is under 0.001 electrons per bohr³."]}, "run_times": {"this_property": ["Our DFT code, r²SCAN+U single point with Bader charges (12 atoms, 288 k-points, spin-polarised): 61 s on 4 vCPUs (AMD EPYC)."]}}